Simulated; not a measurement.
{"formula": "Ba4RhCu2Zn", "space_group": "P-6m2", "property": "Bader charges", "method": {"name": "r²SCAN+rVV10, with Bader's analysis of the density", "program": "our DFT code", "known_error": "In our tests on over 100 crystals, our DFT code's and VASP's mean charges of an element differed by 0.01 e in the median, and by about 0.3 e at most, in perchlorates, where our DFT code's match a calculation with all the electrons."}, "notes": ["Sites are numbered by element in the order of the structure's list, and are given only where an element's atoms differ by 0.05 e or more.", "A Bader charge is not an oxidation state: in a salt it's usually smaller, and in an alloy it also counts how the atoms share the space.", "Our own script averages the atoms' charges, and gives any maximum of the density on a bond between two like atoms of a non-metal or metalloid to those atoms.", "Electrons between the atoms, as in an electride, count as an atom's unless the density has a maximum there."], "structure": {"cell": {"a": 4.407, "c": 16.93}, "sites": [["Ba", "2g", 0, 0, 0.3716], ["Ba", "2h", "1/3", "2/3", 0.1191], ["Rh", "1a", 0, 0, 0], ["Cu", "1e", "2/3", "1/3", 0], ["Cu", "1f", "2/3", "1/3", 0.5], ["Zn", "1d", "1/3", "2/3", 0.5]], "relaxed_in": "r²SCAN+rVV10", "starting_structure": "a calculated one from the Open Quantum Materials Database"}, "values": {"mean_charges_e": {"Ba": 0.77, "Rh": -1.18, "Cu": -0.64, "Zn": -0.63}, "charges_of_unlike_sites_e": {"Ba1": 0.64, "Ba2": 0.9, "Cu1": -0.46, "Cu2": -0.81}, "mean_basin_volumes_Å3": {"Ba": 46.5, "Rh": 28.6, "Cu": 22.4, "Zn": 25.4}}, "ground_state": {"method": "r²SCAN+rVV10", "program": "our DFT code", "energy_above_hull_meV_per_atom": 39, "magnetic_order": "none"}, "run_times": {"this_property": ["Our DFT code, r²SCAN+rVV10 single point with Bader charges (8 atoms, 363 k-points): 93 s on 4 vCPUs (Intel Xeon)."]}}